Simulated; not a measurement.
{"material": "amorphous LaAlO₃", "defect": "As in place of O", "method": "These results are calculated by density functional theory, in the hybrid HSE06 unless a key names another functional. The film is modelled by 6 periodic cells, with no surface, which were chosen from 8 for a low energy and a wide gap. First the learned potential PET-MAD-S 1.6 quenched them from the melt at about 60 K/ps, with springs to keep hot anions from pairing. r²SCAN then aged each by keeping whichever of over 100 local disturbances lowered it, and r²SCAN+rVV10 relaxed it to zero stress. Plain r²SCAN then relaxed its atoms once more. Each site is a random O atom of a cell. The film only relaxes about the defect, and isn't melted or annealed with it, so an impurity that was there during growth may be bonded otherwise. Our plane-wave PAW DFT code relaxed each charge at fixed volume and spin, first in r²SCAN (500 eV) from distorted starts and from the neighbouring charges' structures, and then in HSE06 (450 eV) from the best of those, at the k-point (¼, ¼, ¼), with Γ too for the band edges. Spin–orbit coupling and zero-point motion are left out. Charged cells have Kumagai and Oba's correction, and vertical levels that of Gake et al., both in our own code, with the film's dielectric constants from perturbation theory in r²SCAN, at Γ in one to three of its cells.", "known_error": "In our tests, mostly on vacancies, H and main-group guests in oxides and nitrides, a site's thermodynamic level in HSE06 moved by 0.05 eV in VASP at the same structures (root mean square), by 0.2 in a cell four times as large, and by 0.2 with 60% more starts, which moved a mean of six sites by 0.1. Most hardly moved, and a few by 1 eV or more. Those starts moved HSE06's vertical levels by 0.4 eV, and formation energies in both HSE06 and r²SCAN by 0.2, apart from two sites in Si₃N₄. Where we compared them, HSE06's gaps of such cells lay from about 1.5 eV under measured ones (SiO₂ and AlN) to about 1 over (Nb₂O₅), so whether a level near an edge is in a real film's gap isn't settled.", "check_against_measurements": "In HSE06, eleven vertical levels in amorphous oxides were 0.9 eV from measured absorption, photoemission and detrapping energies (root mean square), which misses our bar of 0.6, though an absorption also has the attraction that these leave out. The error in a change was 1.2 eV, against 2.1 for predicting none. HSE06's thermodynamic levels in two silicate glasses failed against redox potentials in melts: under 80% of pairs were in order, and changes were worse than predicting none. A melt compensates each charge and these cells don't, and the errors follow the defect's charge, by about 1 eV for each unit.", "definitions": "A level is the Fermi level at which two relaxed charges are equal in energy, whatever barrier lies between them. A vertical level keeps the atoms of its first charge, and has no attraction between electron and hole. Each method's edges are its own highest filled and lowest empty levels of the same cell with nothing added. They can be tail states, and they and the film's own traps can lie on the miscoordinated atoms that a fast quench leaves. U is the level at which a charge gains an electron less that at which it loses one. It is given only at sites where every carrier is on or beside the defect, so its mean needn't be the difference of the mean levels. A carrier counts as spread if under about half of it lies in a sphere of 15 atoms' volume. So small a cell can't hold a shallow, hydrogen-like state. A state with no unpaired electron is spin-restricted. Each method has its own state of each charge, which is the lowest that it found, except that one with a spread carrier has to be 0.7 eV lower to count, and one with a carrier trapped elsewhere 0.5 eV. Charges that weren't tried can be lower, as the film itself can trap further carriers. A bond is any contact within 0.45 Å of the covalent radii's sum that no third atom bridges at over 80°. Formation energies have the Fermi level at the method's own valence edge, and exchange atoms with black As and O₂ molecules. They leave out what the glass itself gained, where undoing the defect shows a gain. An atom's spin or share is that in its Voronoi cell.", "charges_tried": ["+1", "0", "−1"], "site": "2 of 6", "place_angstrom": [9.86, 2.6, 12.53], "bonds_of_the_O_that_was_there_in_r2scan": "Al at 1.75, La at 2.37, La at 2.38 Å", "the_host_cells_atoms_by_number_of_bonds_in_r2scan": {"Al": {"4": 21}, "La": {"6": 4, "7": 9, "8": 5, "9": 3}, "O": {"3": 17, "4": 43, "5": 3}}, "structure_before_relaxing_made_from_the_r2scan_host": {"lattice_angstrom": [[11.411, -0.065, 0.473], [-0.072, 11.292, -0.058], [0.481, -0.054, 11.593]], "positions_angstrom": {"Al1": [11.92, 5.52, 1.99], "Al2": [7.65, 8.76, 8.84], "Al3": [3.62, 9.73, 10.02], "Al4": [2.26, 4.85, 5.57], "Al5": [9.8, 1.09, 1.59], "Al6": [4.79, 3.87, 7.69], "Al7": [2.15, 7.43, 3.64], "Al8": [1.24, 0.4, 2.74], "Al9": [10.94, 6.61, 10.83], "Al10": [7.54, 11.59, 9.66], "Al11": [1.24, 2.41, 1.08], "Al12": [5.51, 10.56, 7.52], "Al13": [8.91, 5.59, 6.35], "Al14": [5.72, 2.47, 2.83], "Al15": [5.04, 7.95, 3.65], "Al16": [11.21, 4.38, 7.81], "Al17": [11.03, 9.11, 3.89], "Al18": [5.98, 10.92, 4.45], "Al19": [9.51, 6.64, 3.52], "Al20": [9.07, 0.08, 4.43], "Al21": [2.03, 7.95, 8.75], "La22": [8.03, 2.12, 7.08], "La23": [11.22, 7.58, 7.05], "La24": [10.89, 3.4, 4.6], "La25": [10.33, 2.48, 10.2], "La26": [11.61, 0.79, 6.89], "La27": [2.59, 9.81, 5.88], "La28": [4.68, 11.22, 0.88], "La29": [6.4, 4.93, 4.74], "La30": [2.49, 4.85, 9.91], "La31": [4.94, 7.1, 7.62], "La32": [2.52, 1.21, 9.29], "La33": [8.25, 9.52, 1.08], "La34": [7.91, 5.55, 9.33], "La35": [8.18, 4.66, 1.39], "La36": [7.71, 8.44, 5.52], "La37": [4.89, 7.22, 0.02], "La38": [5.85, 3.12, 10.69], "La39": [0.9, 8.65, 0.45], "La40": [3.65, 1.87, 5.25], "La41": [10.57, 10.08, 9.61], "La42": [3.56, 4.71, 2.23], "O43": [9.11, 0.75, 8.87], "O44": [8.82, 0.12, 2.7], "O45": [9.65, 6.81, 5.29], "O46": [10.56, 2.89, 7.22], "O47": [4.68, 3.48, 3.88], "O48": [9.83, 9.89, 4.88], "O49": [9.22, 5.48, -0.69], "O50": [0.68, 5.33, 6.11], "O51": [7.92, 3.22, 9.22], "O52": [4.08, 0.08, 10.56], "O53": [10.43, 5.29, 2.9], "O54": [11.34, 1.49, 2.53], "O55": [7.36, 6.26, 6.75], "O56": [5.52, 7.23, 5.2], "O57": [8.68, 4.12, 5.49], "O58": [3.75, 9.01, 11.64], "O59": [9.81, 11.26, 0.18], "O60": [1.78, 3.25, 4.93], "O61": [10.53, 8.25, 11.41], "O62": [6.6, 7.56, 9.55], "O63": [9.93, 1.41, 5.13], "O64": [9.84, 5.5, 7.81], "O65": [6.07, 9.25, 0.84], "O66": [1.69, 0.32, 4.42], "O67": [11.75, 6.11, 0.35], "O68": [5.41, 0.83, 3.42], "O69": [0.8, 8.3, 4.4], "O70": [10.1, 8.11, 2.78], "O71": [1.58, 6.9, 2.04], "O72": [3.97, 3.02, 9.0], "O73": [4.21, 9.69, 8.34], "O74": [3.37, 7.13, 9.54], "O75": [4.88, 10.88, 5.86], "O76": [2.4, 1.2, 1.7], "O77": [0.5, 7.11, 8.93], "O78": [2.4, 7.83, 7.04], "O79": [4.92, 2.62, 1.3], "O80": [9.18, 8.35, 8.1], "O81": [8.06, 9.93, 10.06], "O82": [2.54, 0.83, 6.97], "O83": [7.84, 6.34, 3.25], "O84": [6.92, 0.94, 11.19], "O85": [3.41, 8.65, 3.8], "O86": [6.45, 0.52, 8.38], "O87": [5.79, 3.03, 6.52], "O88": [11.96, 4.01, 9.31], "O89": [1.6, 2.62, 10.98], "O90": [6.64, 9.19, 7.42], "O91": [7.56, -0.02, 5.32], "O92": [5.54, 5.1, 8.67], "O93": [6.94, 5.09, 11.51], "O94": [2.67, 5.9, 4.26], "O95": [6.22, 9.33, 3.75], "O96": [4.9, 6.7, 2.41], "O97": [0.39, 9.89, 7.0], "O98": [1.85, 9.47, 9.71], "O99": [3.58, 5.05, -0.03], "O100": [11.72, 0.84, 9.28], "O101": [1.25, 4.02, 1.84], "O102": [11.96, 10.05, 2.72], "O103": [3.56, 4.73, 6.75], "O104": [7.18, 3.36, 3.02], "As105": [9.86, 2.6, 12.53]}}, "gap_in_hse06_ev": 5.29, "gap_in_r2scan_ev": 4.23, "levels": [{"charges": "+1/0", "above_valence_edge_in_hse06_ev": 3.25, "below_conduction_edge_in_hse06_ev": 2.04, "above_valence_edge_in_r2scan_ev": 2.5}, {"charges": "0/−1", "above_valence_edge_in_hse06_ev": 3.06, "below_conduction_edge_in_hse06_ev": 2.23, "above_valence_edge_in_r2scan_ev": 2.34}, {"charges": "+1/−1", "above_valence_edge_in_hse06_ev": 3.16, "below_conduction_edge_in_hse06_ev": 2.14, "above_valence_edge_in_r2scan_ev": 2.42}], "vertical_levels": [{"from_charge": "+1", "to_charge": "0", "above_valence_edge_in_hse06_ev": 5.26, "below_conduction_edge_in_hse06_ev": 0.04}, {"from_charge": "0", "to_charge": "+1", "above_valence_edge_in_hse06_ev": 1.26, "below_conduction_edge_in_hse06_ev": 4.03}, {"from_charge": "0", "to_charge": "−1", "above_valence_edge_in_hse06_ev": 4.07, "below_conduction_edge_in_hse06_ev": 1.23}, {"from_charge": "−1", "to_charge": "0", "above_valence_edge_in_hse06_ev": 2.07, "below_conduction_edge_in_hse06_ev": 3.22}], "u_by_charge_in_hse06_ev": {"0": -0.19}, "states_in_hse06": [{"charge": "+1", "unpaired_electrons": 0, "carriers": "on or beside the defect", "lowest_of_the_charges_tried_at_fermi_levels": "below 3.16 eV", "formation_energy_in_r2scan_ev": 3.39, "correction_included_in_hse06_ev": 0.26, "bonds_of_the_added_As": "O at 1.87, Al at 2.52, La at 3.22 Å", "new_bonds_between_anions": ["O84–As105 at 1.87 Å"], "other_minima": [{"uncorrected_energy_over_this_in_hse06_ev": 1.02, "unpaired_electrons": 2}], "unpaired_electrons_tried_in_either_method": [0, 2], "starts": {"HSE06": 3, "r²SCAN": 17}, "largest_force_ev_per_angstrom": 0.036, "relaxed_positions_of_atoms_that_moved_over_0.15_angstrom": {"Al4": [2.37, 4.98, 5.54], "Al5": [10.07, 0.42, 1.58], "Al9": [10.88, 6.44, 10.83], "Al10": [7.76, 11.66, 9.33], "Al14": [5.79, 2.44, 2.68], "Al16": [11.33, 4.42, 7.7], "Al17": [11.17, 9.14, 4.02], "Al20": [9.18, -0.1, 4.52], "La22": [8.0, 2.17, 6.81], "La25": [10.11, 2.64, 9.92], "La26": [11.43, 0.67, 7.01], "La28": [4.47, 11.08, 1.04], "La29": [6.2, 4.86, 4.82], "La33": [8.09, 9.02, 1.44], "La34": [7.95, 5.66, 9.2], "La35": [8.05, 4.94, 1.34], "La39": [0.68, 8.72, 0.48], "La41": [10.6, 9.91, 9.74], "O43": [9.2, 0.74, 8.34], "O44": [9.17, -0.43, 2.83], "O46": [10.74, 2.95, 6.98], "O47": [4.64, 3.39, 3.74], "O48": [9.98, 9.8, 5.12], "O49": [9.28, 5.15, -0.8], "O50": [0.83, 5.48, 6.14], "O51": [8.06, 3.37, 8.81], "O59": [10.55, 10.49, 0.44], "O60": [1.89, 3.42, 4.83], "O61": [10.13, 7.89, 11.48], "O66": [1.59, 0.43, 4.52], "O69": [0.93, 8.31, 4.52], "O70": [10.42, 8.11, 2.82], "O76": [2.44, 1.27, 1.86], "O79": [4.99, 2.41, 1.12], "O80": [9.11, 8.21, 8.18], "O81": [8.1, 10.07, 9.94], "O83": [8.0, 6.88, 2.82], "O84": [7.83, 1.46, 10.76], "O93": [6.94, 5.19, 11.39], "O94": [2.86, 6.01, 4.25], "O97": [0.39, 9.81, 7.17], "O100": [11.57, 0.81, 9.47], "O102": [12.16, 10.04, 2.87], "O103": [3.7, 4.88, 6.69], "O104": [7.04, 3.66, 2.96], "As105": [8.54, 1.7, 12.47]}}, {"charge": "0", "unpaired_electrons": 1, "carriers": "on or beside the defect", "formation_energy_in_r2scan_ev": 5.89, "bonds_of_the_added_As": "Al at 2.44, La at 3.11, La at 3.12 Å", "atoms_with_most_spin": [{"atom": "As105", "spin": 0.67}, {"atom": "O84", "spin": 0.12, "from_the_added_atom_angstrom": 2.7, "bonds": "Al at 1.73, La at 2.34, La at 2.42 Å"}], "other_minima": [{"uncorrected_energy_over_this_in_hse06_ev": 0.09, "unpaired_electrons": 1}], "unpaired_electrons_tried_in_either_method": [1], "starts": {"HSE06": 2, "r²SCAN": 17}, "largest_force_ev_per_angstrom": 0.04, "relaxed_positions_of_atoms_that_moved_over_0.15_angstrom": {"Al5": [10.09, 0.48, 1.67], "Al9": [10.89, 6.46, 10.84], "Al10": [7.48, 11.63, 9.53], "Al14": [5.84, 2.52, 2.75], "Al17": [11.2, 9.14, 4.01], "Al19": [9.64, 6.73, 3.48], "Al20": [9.2, -0.12, 4.57], "La25": [10.19, 2.67, 9.96], "La29": [6.22, 4.84, 4.92], "La33": [8.15, 9.04, 1.44], "La35": [8.04, 5.0, 1.35], "La39": [0.68, 8.77, 0.47], "O44": [9.2, -0.46, 2.87], "O48": [9.99, 9.75, 5.12], "O49": [9.29, 5.18, -0.78], "O51": [7.93, 3.32, 9.07], "O52": [3.9, 0.13, 10.57], "O59": [10.52, 10.57, 0.46], "O61": [10.18, 7.93, 11.46], "O69": [0.92, 8.28, 4.52], "O70": [10.45, 8.11, 2.81], "O76": [2.5, 1.3, 1.84], "O83": [8.04, 6.93, 2.84], "O84": [6.68, 0.99, 10.93], "O86": [6.45, 0.53, 8.21], "O88": [12.07, 3.95, 9.19], "O93": [6.96, 5.3, 11.42], "O97": [0.34, 9.87, 7.14], "O100": [11.61, 0.85, 9.39], "O102": [12.18, 10.05, 2.87], "O104": [7.05, 3.78, 3.04], "As105": [8.71, 1.85, 12.57]}}, {"charge": "−1", "unpaired_electrons": 0, "lowest_of_the_charges_tried_at_fermi_levels": "above 3.16 eV", "formation_energy_in_r2scan_ev": 8.23, "correction_included_in_hse06_ev": -0.02, "bonds_of_the_added_As": "Al at 2.36, La at 2.94, La at 3.08 Å", "unpaired_electrons_tried_in_either_method": [0], "starts": {"HSE06": 1, "r²SCAN": 10}, "largest_force_ev_per_angstrom": 0.049, "relaxed_positions_of_atoms_that_moved_over_0.15_angstrom": {"Al3": [3.45, 9.79, 10.03], "Al5": [10.09, 0.52, 1.65], "Al8": [1.37, 0.41, 2.84], "Al9": [10.91, 6.47, 10.84], "Al10": [7.47, 11.68, 9.52], "Al14": [5.84, 2.51, 2.75], "Al16": [11.34, 4.39, 7.71], "Al17": [11.21, 9.13, 4.02], "Al19": [9.64, 6.72, 3.47], "Al20": [9.21, -0.14, 4.54], "La25": [10.15, 2.68, 9.95], "La29": [6.21, 4.85, 4.92], "La32": [2.42, 1.35, 9.3], "La33": [8.14, 9.05, 1.45], "La35": [8.11, 4.88, 1.35], "La38": [5.88, 3.26, 10.68], "La39": [0.69, 8.78, 0.48], "La41": [10.48, 10.13, 9.78], "O43": [9.07, 0.84, 8.74], "O44": [9.24, -0.48, 2.85], "O46": [10.64, 2.93, 7.07], "O48": [9.99, 9.74, 5.12], "O49": [9.32, 5.19, -0.81], "O51": [7.92, 3.32, 9.04], "O52": [3.66, 0.11, 10.68], "O59": [10.62, 10.58, 0.49], "O61": [10.22, 7.96, 11.44], "O68": [5.56, 0.86, 3.39], "O69": [0.92, 8.27, 4.54], "O70": [10.46, 8.1, 2.82], "O76": [2.54, 1.32, 1.91], "O80": [9.07, 8.24, 8.12], "O81": [8.0, 10.04, 9.94], "O83": [8.05, 6.91, 2.83], "O84": [6.38, 0.95, 10.75], "O86": [6.5, 0.53, 8.12], "O88": [12.15, 3.89, 9.15], "O89": [1.73, 2.72, 11.11], "O91": [7.62, -0.16, 5.28], "O93": [7.01, 5.3, 11.44], "O97": [0.32, 9.86, 7.17], "O98": [1.75, 9.33, 9.71], "O100": [11.6, 0.86, 9.39], "O102": [12.23, 10.02, 2.9], "O103": [3.69, 4.8, 6.67], "O104": [7.01, 3.8, 3.04], "As105": [8.81, 1.8, 12.41]}}]}